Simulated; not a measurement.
{"formula": "Sr4RhAu", "space_group": "P4/mmm", "property": "orbital make-up of the electronic states", "method": {"name": "r²SCAN, with Löwdin's projections of the states", "program": "our DFT code", "known_error": "In our tests on 61 crystals, our DFT code and VASP agreed within 0.05 eV on a centre and 1 point on a share nine times in ten, but another choice of orbitals often changes a share by 10 to 60% of itself, and typically moves a centre by 0.1 eV, or by 0.3 for an early metal's d and 0.7 for a metal's p."}, "notes": ["Our DFT code projects the states on free atoms' orbitals, made orthogonal by Löwdin's method, and our own script averages over energy, so counts and shares are approximate.", "A shell's centre is the mean energy of the middle 80% of its filled states, over all its element's atoms, and its marks are the means around their 10% and 90% points. Its count includes its share of the bonds, so a formally empty shell has one too.", "Energies are from the Fermi level, and states are counted down to −12 eV. A shell may have gaps between its marks, so its centre is a mean and needn't be a level. Weight in a distant band can pull a mark far out, and the centre too.", "Densities of states are of both spins, and are converged to about 5%, except beside narrow peaks and in dips. Those at the Fermi level are averaged over about 0.1 eV, so beside a steep edge they take in its tail.", "The rest of the states lies in shells that aren't named, such as most elements' outer s, or in no orbital, as between the atoms. Most metals' empty p shells aren't projected on, so their neighbours' counts and shares take in part of that weight.", "The empty d shell of Sr is projected on for the shares, and not for the counts.", "The d shell of Sr is wide enough to take in part of the neighbours' states, so its weight at the Fermi level can be too high.", "These states are calculated without spin–orbit coupling, which would split Au 5d."], "structure": {"cell": {"a": 5.247, "c": 7.48}, "sites": [["Sr", "4i", 0, 0.5, 0.2379], ["Rh", "1a", 0, 0, 0], ["Au", "1d", 0.5, 0.5, 0.5]], "relaxed_in": "r²SCAN", "starting_structure": "a calculated one from the Alexandria database"}, "values": {"filled_shells": {"Rh 4d": {"electrons_per_atom": 9.1, "centre_eV": -1.49, "lower_mark_eV": -1.7, "upper_mark_eV": -1.2}, "Au 5d": {"electrons_per_atom": 9.9, "centre_eV": -4.85, "lower_mark_eV": -4.9, "upper_mark_eV": -4.8}}, "states_at_the_fermi_level_per_eV_per_atom": 0.21, "mean_states_per_eV_per_atom_in_ranges_from_the_fermi_level": {"−1.5 to 0 eV": 1.0, "−0.3 to 0 eV": 0.15, "0 to 0.3 eV": 0.38, "0 to 1.5 eV": 0.82}, "shares_at_the_fermi_level_percent": {"Sr 4d": 58, "Rh 4d": 7, "Au 5d": 1, "the rest": 34}, "states_at_the_fermi_level_per_eV_per_atom_of_its_element": {"Sr 4d": 0.18, "Rh 4d": 0.083, "Au 5d": 0.008}}, "ground_state": {"method": "r²SCAN", "program": "our DFT code", "energy_above_hull_meV_per_atom": 28, "magnetic_order": "none"}, "notes_on_the_results": {"notes": ["Within 1.5 eV of the Fermi level the density of states, per eV and atom and averaged over about 0.1 eV, is highest (4.71) at the lower end of that range. Within 1.5 eV of the Fermi level it is lowest (0.12) at −0.10 eV."]}, "run_times": {"this_property": ["Our DFT code, r²SCAN single point with density of states, 2 runs (6 atoms, 245 k-points, 1,521-point k-mesh for the density of states): 31 to 32 s each on 4 vCPUs (AMD EPYC).", "Of these, the runs added for the analysis of the shells (methods run: r²SCAN) used 2.1 vCPU-minutes.", "Of these, the runs added for the analysis of the Fermi level (methods run: r²SCAN) used 2.1 vCPU-minutes.", "A calculation may also rest on runs that weren't added for it."]}}